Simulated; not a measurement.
{"material": "LaS on GaN(0001)", "family": "contacts to nitride semiconductors", "design": {"semiconductor": "GaN", "face": "(0001)", "contact": "LaS"}, "name": "LaS on GaN(0001)", "semiconductor": "GaN", "semiconductor_face": "(0001)", "contact": "LaS", "contact_structure": "relaxed from COD 1539531", "contact_space_group": "Fm-3m", "spin": "none, so any magnetic order is left out", "terminating_element": null, "segregated_element": null, "method": "Periodic cells of alternating semiconductor and contact, each with two interfaces and its own orientation of the contact, which takes the strain. The learned potential PET-MAD chose each cell's endings and arrangement. Our DFT code then relaxed all but the semiconductor's middle in r²SCAN (PAW, 480 eV). A barrier joins r²SCAN's Fermi level to the bulk's HSE06 band edges through the electrostatic potential in that middle, with spin–orbit coupling in the valence edge. It is the named face's, and the interface energy is the mean of that face's and the opposite one's. The interface energy is against the bulk semiconductor and the strained contact, whose strain energy is the learned potential's, at the chemical potentials given, which are in the middle of any range that is left free, and against the pure element for any added atoms. That with no reservoir has each cell at the potentials that favour it least, of those that the two crystals allow. A relaxation has settled once its forces are under 0.12 eV/Å and the next step promises under 0.03 eV, or once they are under 0.35 eV/Å and two steps have gained under 0.03 eV.", "check_against_measurements": {"summary": "This method failed its comparison with measurements on such contacts. Against published electron barriers of 13 contacts on GaN and AlN, it was 1.16 eV off (root mean square), though studies of n-type and p-type layers differ by more than that among themselves. Within one study, the difference between two contacts was 1.00 eV off, which is worse than the 0.42 eV of predicting none. AlGaN₂, BN, most compounds and interface energies are unchecked. That comparison came before the search was made to favour stoichiometric faces, and a rerun of most of its cases was still worse than predicting none. The calculated gaps of GaN and AlN are 3.15 and 5.61 eV, against a measured 3.43 (Liu et al., MRS Proceedings) and 6.02 (Physical Review B 82, 075208, 2010). So these values are this method's, and aren't known to be a real contact's.", "properties": {}}, "notes": ["with one cell, the barrier is that of the arrangement found, and another search could give a different one", "on this polar face the barrier is rough, as the potential's slope in the semiconductor's middle is followed in a straight line to the face", "every interface is clean and at 0 K; the search lets the outer 3 to 4 Å of each crystal mix, which for a reactive metal can take up most or all of the contact, as that may be only 11 Å thick", "the search is short and can miss the lowest arrangement, and the barriers have no image lowering or band bending", "the k-mesh is shifted to leave out the zone's centre, so states at a band's very edge aren't sampled; a negative barrier means that the Fermi level lies in the band, and its size is rough", "VASP supplied the band edges' small steps from the k-mesh to the true extrema, and the spin–orbit shift", "in choosing the cells, any more or less N than a stoichiometric face has was priced at whichever end of the semiconductor's range of chemical potentials favours it least", "the search could add or remove outer atoms, so the element that meets the contact needn't be the one that usually ends this face"], "caution": "Some of these results are doubtful; see the notes after them.", "electron_barrier_eV": 0.06, "hole_barrier_eV": 3.1, "hse06_band_gap_eV": 3.15, "interface_energy_J_per_m2": 1.38, "interface_energy_with_no_reservoir_J_per_m2": 2.68, "values_are": "means over the cells", "cells_without_a_result": 0, "barrier_standard_error_eV": 0.27, "barrier_standard_error_is": "from the 0.27 eV by which such a contact's cells usually scatter", "chemical_potentials_against_the_elements_eV": {"Ga": -0.65, "N": -0.65, "La": -2.44, "S": -2.44}, "cells": [{"contact_face": "(111)", "contact_strains_percent": [1.3, 1.3], "area_angstrom2": 61.6, "formula": "Ga56La19N60S16", "electron_barrier_eV": 0.06, "hole_barrier_eV": 3.1, "interface_energy_J_per_m2": 1.38, "rough_electron_barrier_at_the_opposite_face_eV": 1.28, "depth_of_the_deepest_atom_whose_bonding_differs_from_the_bulks_angstrom": 5.2, "k_mesh": [4, 4, 1], "largest_force_eV_per_angstrom": 0.252, "relaxation_settled": true, "thickest_mixed_layer_angstrom": 0.0, "contact_atoms": 35, "contact_atoms_over_3.6_angstrom_from_the_semiconductors": 25, "structure_from_the_learned_potential": {"lattice_angstrom": [[-1.594, 8.284, 0.0], [-6.377, -5.523, 0.0], [-2.794, -1.436, 37.413]], "species": ["S", "S", "S", "S", "La", "La", "La", "N", "N", "N", "N", "N", "N", "N", "Ga", "Ga", "Ga", "Ga", "Ga", "Ga", "Ga", "N", "N", "N", "N", "N", "N", "N", "Ga", "Ga", "Ga", "Ga", "Ga", "Ga", "Ga", "N", "N", "N", "N", "N", "N", "N", "Ga", "Ga", "Ga", "Ga", "Ga", "Ga", "Ga", "N", "N", "N", "N", "N", "N", "N", "Ga", "Ga", "Ga", "Ga", "Ga", "Ga", "Ga", "N", "N", "N", "N", "N", "N", "N", "Ga", "Ga", "Ga", "Ga", "Ga", "Ga", "Ga", "N", "N", "N", "N", "N", "N", "N", "Ga", "Ga", "Ga", "Ga", "Ga", "Ga", "Ga", "N", "N", "N", "N", "N", "N", "N", "Ga", "Ga", "Ga", "Ga", "Ga", "Ga", "Ga", "N", "Ga", "N", "Ga", "Ga", "N", "Ga", "N", "N", "N", "Ga", "Ga", "Ga", "N", "N", "N", "N", "N", "La", "La", "La", "La", "S", "S", "S", "S", "La", "La", "La", "La", "S", "S", "S", "S", "La", "La", "La", "La", "S", "S", "S", "S", "La", "La", "La", "La"], "cartesian_positions_angstrom": [[-3.92, 0.501, -14.471], [-0.737, 3.067, -14.459], [-1.707, 7.325, -14.455], [-4.768, 4.552, -14.413], [-3.098, 2.817, -12.6], [-5.482, -4.332, -12.59], [-2.567, -1.416, -12.585], [-4.783, -2.796, -10.841], [-4.748, 2.766, -10.827], [-3.21, 5.55, -10.815], [-3.129, -0.027, -10.75], [-1.656, 2.729, -10.733], [-6.368, -5.457, -10.728], [-6.377, 0.0, -10.68], [-1.566, 4.647, -10.139], [-4.834, -0.916, -10.142], [-6.348, 1.79, -10.124], [-4.778, 4.599, -10.068], [-1.503, -0.892, -9.944], [-6.438, -3.61, -9.951], [-3.211, 1.752, -9.931], [-4.765, -0.932, -8.144], [-1.609, 4.596, -8.14], [-6.371, 1.859, -8.134], [-4.78, 4.602, -8.13], [-1.575, -0.919, -8.052], [-6.382, -3.664, -8.057], [-3.196, 1.826, -8.044], [-6.374, -0.001, -7.52], [-3.177, 5.502, -7.46], [-4.765, -2.742, -7.46], [-4.804, 2.768, -7.454], [-7.939, 2.764, -7.438], [-1.604, 2.79, -7.437], [-3.203, -0.027, -7.435], [-4.778, -2.76, -5.513], [-6.375, -0.0, -5.54], [-3.19, -0.004, -5.497], [-4.784, 2.765, -5.509], [0.005, 0.001, -5.499], [-1.595, 2.765, -5.498], [-3.188, 5.519, -5.512], [-6.373, -3.679, -4.867], [-1.587, 4.61, -4.87], [-4.79, -0.918, -4.87], [-6.373, 1.833, -4.87], [-1.592, -0.923, -4.868], [-3.189, 1.842, -4.867], [-4.781, 4.604, -4.865], [-6.377, -3.682, -2.917], [-1.594, 4.602, -2.917], [-4.783, -0.92, -2.917], [-6.377, 1.841, -2.917], [-1.594, -0.92, -2.917], [-3.188, 1.841, -2.917], [-4.783, 4.602, -2.917], [-4.783, -2.761, -2.277], [-6.377, 0.0, -2.277], [-3.188, 0.0, -2.277], [-4.783, 2.761, -2.277], [0.0, 0.0, -2.277], [-1.594, 2.761, -2.277], [-3.188, 5.522, -2.277], [-4.783, -2.761, -0.32], [-6.377, 0.0, -0.32], [-3.188, 0.0, -0.32], [-4.783, 2.761, -0.32], [0.0, 0.0, -0.32], [-1.594, 2.761, -0.32], [-3.188, 5.522, -0.32], [-6.377, -3.682, 0.32], [-1.594, 4.602, 0.32], [-4.783, -0.92, 0.32], [-6.377, 1.841, 0.32], [-1.594, -0.92, 0.32], [-3.188, 1.841, 0.32], [-4.783, 4.602, 0.32], [-6.377, -3.682, 2.277], [-1.594, 4.602, 2.277], [-4.783, -0.92, 2.277], [-6.377, 1.841, 2.277], [-1.594, -0.92, 2.277], [-3.188, 1.841, 2.277], [-4.783, 4.602, 2.277], [-4.783, -2.761, 2.917], [-6.377, 0.0, 2.917], [-3.188, 0.0, 2.917], [-4.783, 2.761, 2.917], [0.0, 0.0, 2.917], [-1.594, 2.761, 2.917], [-3.188, 5.522, 2.917], [-4.779, -2.726, 4.971], [-6.391, -0.029, 4.874], [-3.222, -0.01, 4.918], [-4.762, 2.79, 4.936], [0.008, 0.034, 4.864], [-1.591, 2.704, 4.828], [-3.188, 5.509, 4.874], [-6.383, -3.656, 5.532], [-1.607, 4.556, 5.559], [-4.82, -0.88, 5.613], [-6.39, 1.816, 5.392], [-1.581, -0.928, 5.422], [-3.158, 1.825, 5.496], [-4.77, 4.651, 5.544], [-6.388, 1.872, 7.302], [-4.797, 2.743, 7.851], [-1.512, -0.874, 7.326], [-6.319, -5.458, 7.956], [-3.015, 0.015, 8.17], [-3.109, 1.925, 7.627], [-1.652, 3.381, 7.646], [-6.468, -3.531, 7.612], [-4.789, 4.677, 7.731], [-4.823, -0.778, 7.737], [-6.394, 0.275, 8.406], [-3.304, 5.82, 8.38], [-4.865, -2.665, 8.309], [-1.698, 4.871, 9.124], [-6.093, 1.63, 9.981], [-7.255, 2.562, 9.876], [-2.354, -0.889, 9.884], [-5.087, -2.785, 10.265], [-0.741, 1.815, 10.538], [-5.376, 3.634, 11.072], [-4.376, -0.674, 11.06], [-2.0, 6.359, 11.106], [-3.529, 1.756, 12.755], [-6.797, -1.083, 12.872], [-4.403, 5.874, 12.938], [-7.585, 3.17, 12.944], [-2.787, 4.005, 14.594], [-5.959, 1.274, 14.614], [-2.009, -0.07, 14.619], [-5.198, -2.846, 14.658], [-1.994, 6.337, 16.211], [-5.178, 3.575, 16.237], [-1.206, 2.201, 16.26], [-4.383, -0.552, 16.256], [-3.59, 1.744, 17.931], [-6.781, -1.016, 17.926], [-4.376, 5.878, 17.924], [-7.571, 3.112, 17.916], [-2.79, 4.04, 19.631], [-6.002, 1.292, 19.632], [-1.97, -0.092, 19.625], [-5.181, -2.891, 19.623], [-4.382, -0.566, 21.194], [-1.203, 2.23, 21.276], [-5.145, 3.571, 21.285], [-2.022, 6.314, 21.282]]}, "structure_relaxed_in_r2scan": {"lattice_angstrom": [[-1.594, 8.284, 0.0], [-6.377, -5.523, 0.0], [-2.823, -1.037, 37.35]], "species": ["S", "S", "S", "S", "La", "La", "La", "N", "N", "N", "N", "N", "N", "N", "Ga", "Ga", "Ga", "Ga", "Ga", "Ga", "Ga", "N", "N", "N", "N", "N", "N", "N", "Ga", "Ga", "Ga", "Ga", "Ga", "Ga", "Ga", "N", "N", "N", "N", "N", "N", "N", "Ga", "Ga", "Ga", "Ga", "Ga", "Ga", "Ga", "N", "N", "N", "N", "N", "N", "N", "Ga", "Ga", "Ga", "Ga", "Ga", "Ga", "Ga", "N", "N", "N", "N", "N", "N", "N", "Ga", "Ga", "Ga", "Ga", "Ga", "Ga", "Ga", "N", "N", "N", "N", "N", "N", "N", "Ga", "Ga", "Ga", "Ga", "Ga", "Ga", "Ga", "N", "N", "N", "N", "N", "N", "N", "Ga", "Ga", "Ga", "Ga", "Ga", "Ga", "Ga", "N", "Ga", "N", "Ga", "Ga", "N", "Ga", "N", "N", "N", "Ga", "Ga", "Ga", "N", "N", "N", "N", "N", "La", "La", "La", "La", "S", "S", "S", "S", "La", "La", "La", "La", "S", "S", "S", "S", "La", "La", "La", "La", "S", "S", "S", "S", "La", "La", "La", "La"], "cartesian_positions_angstrom": [[-3.923, 0.488, -14.434], [-0.752, 3.091, -14.428], [-1.693, 7.34, -14.418], [-4.766, 4.556, -14.364], [-3.13, 2.765, -12.624], [-5.52, -4.276, -12.613], [-2.5, -1.411, -12.62], [-4.796, -2.799, -10.796], [-4.746, 2.762, -10.792], [-3.212, 5.559, -10.778], [-3.13, -0.026, -10.738], [-1.654, 2.724, -10.726], [-6.375, -5.458, -10.72], [-6.377, -0.002, -10.662], [-1.575, 4.634, -10.158], [-4.822, -0.919, -10.16], [-6.358, 1.8, -10.145], [-4.781, 4.599, -10.076], [-1.514, -0.891, -9.95], [-6.439, -3.618, -9.952], [-3.209, 1.756, -9.939], [-4.765, -0.932, -8.131], [-1.612, 4.593, -8.129], [-6.375, 1.859, -8.125], [-4.783, 4.601, -8.111], [-1.578, -0.919, -8.043], [-6.385, -3.666, -8.045], [-3.198, 1.826, -8.037], [-6.377, -0.002, -7.536], [-3.18, 5.501, -7.466], [-4.768, -2.743, -7.465], [-4.807, 2.766, -7.46], [-7.942, 2.761, -7.443], [-1.607, 2.788, -7.441], [-3.205, -0.027, -7.439], [-4.78, -2.761, -5.505], [-6.377, -0.001, -5.538], [-3.19, -0.004, -5.491], [-4.785, 2.764, -5.502], [0.004, 0.001, -5.493], [-1.596, 2.764, -5.492], [-3.189, 5.52, -5.505], [-6.374, -3.68, -4.873], [-1.588, 4.609, -4.879], [-4.792, -0.919, -4.878], [-6.374, 1.831, -4.878], [-1.593, -0.924, -4.874], [-3.191, 1.841, -4.873], [-4.782, 4.603, -4.872], [-6.377, -3.682, -2.917], [-1.594, 4.602, -2.917], [-4.783, -0.92, -2.917], [-6.377, 1.841, -2.917], [-1.594, -0.92, -2.917], [-3.188, 1.841, -2.917], [-4.783, 4.602, -2.917], [-4.783, -2.761, -2.277], [-6.377, 0.0, -2.277], [-3.188, 0.0, -2.277], [-4.783, 2.761, -2.277], [0.0, 0.0, -2.277], [-1.594, 2.761, -2.277], [-3.188, 5.522, -2.277], [-4.783, -2.761, -0.32], [-6.377, 0.0, -0.32], [-3.188, 0.0, -0.32], [-4.783, 2.761, -0.32], [0.0, 0.0, -0.32], [-1.594, 2.761, -0.32], [-3.188, 5.522, -0.32], [-6.377, -3.682, 0.32], [-1.594, 4.602, 0.32], [-4.783, -0.92, 0.32], [-6.377, 1.841, 0.32], [-1.594, -0.92, 0.32], [-3.188, 1.841, 0.32], [-4.783, 4.602, 0.32], [-6.377, -3.682, 2.277], [-1.594, 4.602, 2.277], [-4.783, -0.92, 2.277], [-6.377, 1.841, 2.277], [-1.594, -0.92, 2.277], [-3.188, 1.841, 2.277], [-4.783, 4.602, 2.277], [-4.783, -2.761, 2.917], [-6.377, 0.0, 2.917], [-3.188, 0.0, 2.917], [-4.783, 2.761, 2.917], [0.0, 0.0, 2.917], [-1.594, 2.761, 2.917], [-3.188, 5.522, 2.917], [-4.761, -2.734, 4.952], [-6.388, -0.028, 4.859], [-3.205, -0.001, 4.908], [-4.756, 2.794, 4.905], [0.012, 0.04, 4.837], [-1.593, 2.709, 4.826], [-3.194, 5.508, 4.886], [-6.371, -3.652, 5.522], [-1.604, 4.561, 5.542], [-4.807, -0.881, 5.598], [-6.38, 1.829, 5.383], [-1.56, -0.922, 5.435], [-3.176, 1.837, 5.521], [-4.773, 4.629, 5.61], [-6.4, 1.879, 7.252], [-4.839, 2.667, 8.056], [-1.461, -0.87, 7.33], [-6.281, -5.414, 8.001], [-2.991, 0.008, 8.119], [-3.117, 1.931, 7.595], [-1.64, 3.33, 7.655], [-6.452, -3.512, 7.535], [-4.812, 4.653, 7.782], [-4.796, -0.764, 7.629], [-6.363, 0.274, 8.339], [-3.328, 5.832, 8.433], [-4.899, -2.615, 8.322], [-1.643, 4.862, 9.14], [-5.79, 1.746, 9.779], [-7.064, 2.592, 9.79], [-2.426, -1.006, 9.792], [-5.237, -2.489, 10.235], [-0.988, 2.839, 10.915], [-5.533, 3.89, 11.073], [-4.293, -0.398, 11.05], [-2.004, 6.71, 11.14], [-3.568, 2.132, 12.723], [-6.783, -0.654, 12.867], [-4.428, 6.181, 12.932], [-7.698, 3.533, 12.896], [-2.822, 4.372, 14.577], [-5.987, 1.654, 14.564], [-2.063, 0.287, 14.584], [-5.233, -2.493, 14.63], [-2.029, 6.725, 16.205], [-5.209, 3.956, 16.242], [-1.24, 2.577, 16.252], [-4.418, -0.174, 16.249], [-3.624, 2.122, 17.916], [-6.806, -0.626, 17.913], [-4.412, 6.269, 17.91], [-7.607, 3.499, 17.899], [-2.822, 4.428, 19.584], [-6.026, 1.682, 19.591], [-2.009, 0.296, 19.584], [-5.21, -2.495, 19.587], [-4.412, -0.166, 21.194], [-1.226, 2.624, 21.254], [-5.18, 3.973, 21.267], [-2.048, 6.719, 21.256]]}}], "notes_on_the_results": {"notes": ["at electron barriers under 0.29 eV the Fermi level is inside r²SCAN's own conduction band, whose electrons may hold the barrier up", "the search could add or remove atoms at the chemical potentials given, as if from a reservoir, and the interface energy includes what that gained; had the two crystals been their only source, with pure elements left over, the same cells would give 2.68 J/m², or less if those elements reacted in turn"]}, "run_times": ["structure search with the learned potential PET-MAD (151 atoms): 708 s on 16 vCPUs (AMD EPYC).", "r²SCAN relaxation in our DFT code (151 atoms): 376 s on 16 vCPUs (AMD EPYC).", "r²SCAN single point in our DFT code (151 atoms): 486 s on 16 vCPUs (AMD EPYC)."]}